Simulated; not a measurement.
{"step": "Co(CH2CHCH2)(CO)3* + H* → Co(CO)3* + CH3CHCH2*", "face": "CoSi₂(111)", "about": "Part of a network of reactions for the thermal atomic layer deposition of CoSi2 on itself. The slab was cut from the crystal at rev-vdW-DF2's lattice (a = 5.349 Å), and is 10.7 Å thick, with its lowest 50% of atoms held and Si outermost. In rev-vdW-DF2 it had the lowest surface energy of 18 endings of 9 low-index faces that aren't polar, each in its smallest cell, at chemical potentials midway between those of the film's equilibria with its two neighbouring solids. In rev-vdW-DF2's tests of this slab with Cl, CO and an adatom, a finer k-mesh than the energies' moved an energy of adsorption by up to 0.02 eV (1.6%), a wider cell (where the site was the same) by 0.01 eV (1.2%), and more held layers by 0.09 eV (7.5%), where the percentages are of those energies' mean size.", "method": "Plane-wave PAW DFT in our DFT code. rev-vdW-DF2 made the structures and vibrations, from starts that learned potentials proposed, and r²SCAN+rVV10, optB88-vdW and RPBE are single points on those structures. optB88-vdW is close kin to rev-vdW-DF2, so their agreement shows little, and RPBE has no dispersion, so it binds large fragments too weakly. A star marks what is adsorbed. Each fragment is alone in its cell on a clean face, where a film that grows is crowded and rough. Energies are electronic, with no zero-point energy unless they say so. The slab is Co48Si96, with its lowest 72 atoms held, in a cell of 1.49 nm² by 30 Å, with a dipole correction. Its k-mesh is 2×2 shifted for structures and 3×3 shifted for energies, which are extrapolated from a Gaussian smearing of 0.2 eV. Each energy had a search for lower electronic states. rev-vdW-DF2's also tested for a magnet, and the other methods have spin only where it found one. Wavenumbers are with the slab held still, so by the reduced mass the stretch of a bond to one of its atoms is too low, by up to about half where that atom is much the lighter. Reactants and products are each at their lowest found, and apart, from runs that aren't among those timed here. For a metal complex that any cycle doses, a whole silane, H2, O2, O3 and N2O, that is only among the forms in which it lands from the gas. Atoms count as bonded within 1.22 times the sum of their covalent radii plus 0.1 Å, and hollows of different stacking aren't told apart.", "search": "The learned potential PET-MAD began 64 scans, and refined the lowest. Another learned potential climbed from 32 copies of the lowest tops. DFT tried 3 of the lowest paths, and a lower one may exist. Moves between sites and conformers are taken to be faster than the step. One calculator jumped between all these structures, which is the likely cause of any warning on its trajectory's energy.", "known_errors": ["Against 15 barriers of small molecules on Ru, Rh, Ir and NiAl, derived from measurements (three are those of functionals that match molecular beams, one of them RPBE), the mean absolute error was 0.41 eV (46% of the mean size) in rev-vdW-DF2, 0.50 (55%) in r²SCAN+rVV10, 0.35 (39%) in optB88-vdW and 0.16 (18%) in RPBE. On average rev-vdW-DF2 put the 7 from the gas 0.56 eV (77%) too low, the 5 splittings on the surface 0.29 eV (31%) too low and the 3 recombinations 0.28 eV (22%) too high. In rev-vdW-DF2, 29 differences between them of over 0.2 eV (0.87 on average) were 58% off, and 86% had the right sign. So rev-vdW-DF2 missed our pass mark (0.2 eV and 25%, with differences under 50% off and 85% right in sign). RPBE met it. Trends between faces are barely tested. No measured case had a halogen, a precursor or a large ligand, or was on Mo or a silicide.", "In all 26 whole reactions that were checked against tabulated enthalpies (of metal halides, carbonyls and RuO₄), all four methods put the way from the gaseous precursor to the film too far uphill, by a mean 1.6 to 1.9 eV a molecule (47% to 57% of the mean size). Their spread doesn't show this error, and how it's shared among the steps is unknown.", "A random 162 steps were searched again on PET-MAD alone, about three times as hard and from another seed. In rev-vdW-DF2 its top was over 0.1 eV lower (about 14% of a typical barrier) in 24, and that much higher in 11. Only 10 of the lower ones were converged saddles that lead to the products, and those were at most 0.5 eV lower.", "As a test of the program alone, VASP made r²SCAN+rVV10 single points on the same structures for 1099 steps of smaller fragments without spin. Its barriers differed from our DFT code's by a mean 0.004 eV (0.6% of their mean size), and by at most 0.03."], "outcome": "On the lowest proposed path DFT couldn't converge this step's saddle, so the barrier is only an estimate, which may be too high or too low. The top is no stationary point: DFT relaxed it with its reacting coordinates held where PET-MAD's path was highest, and with springs on any other bond within the adsorbate that was about to part. Its distances from the slab were held too, as a first relaxation slid away from that point or was otherwise unsound. ", "reaction_energy_eV": {"rev-vdW-DF2": -1.55, "r²SCAN+rVV10": -1.72, "optB88-vdW": -1.38, "RPBE": -1.09, "range": "0.63 eV, 44% of their mean size (0.34 eV without RPBE)", "signs": "agree"}, "in_rev-vdW-DF2": {"apart": {"Co(CH2CHCH2)(CO)3*": "no bond to the slab", "H*": "H to 1 Co and 1 Si", "Co(CO)3*": "Co to 1 Co and 3 Si", "CH3CHCH2*": "C to 1 Co and 1 Si (×2)"}, "at_the_top": {"bonds_to_the_slab_Å": {"Co1–Si(s)": [2.68], "H16–Co(s)": [1.59], "H16–Si(s)": [1.72]}, "own_bonds_Å": {"Co1–C2": 2.03, "Co1–C5": 2.35, "C2–C5": 1.45, "C5–C7": 1.37, "Co1–C10": 1.78, "C10–O11": 1.15, "Co1–C12": 1.76, "C12–O13": 1.15, "Co1–C14": 1.79, "C14–O15": 1.15}, "bader_charge_e": -0.37, "bader_charges_e": {"Co1": 0.61, "C2": -0.13, "C5": -0.07, "C7": -0.04, "C10": 0.97, "O11": -1.11, "C12": 0.94, "O13": -1.13, "C14": 0.93, "O15": -1.12}, "work_function_eV": {"clean": 5.15, "with_it": 4.61}, "d_band_centre_of_the_bonded_atoms_when_clean_eV": -1.25, "largest_move_of_a_slab_atom_Å": 0.27, "wavenumbers_cm-1": "80i 36 38 44 51 58 73 87 94 108 115 135 186 283 335 380 395 402 440 466 471 484 503 520 530 541 613 802 889 914 922 956 984 1012 1174 1271 1391 1449 1534 1578 1977 1995 2029 3013 3030 3043 3088 3136"}}, "notes": ["Co(CH2CHCH2)(CO)3* is taken as it lands from the gas, with no full bond from its Co to the slab. A form with one may be much lower, and may be the one in which it lands on another face.", "Whatever has over nine atoms other than H is in a wider cell than the rest. Each energy is taken against its own cell's clean slab."], "run_times": ["a search for a fragment's poses with the learned potential PET-MAD (159 atoms): 2,189 s on 16 vCPUs (AMD EPYC).", "a search for a step's saddles with the learned potential PET-MAD (160 atoms): 10,331 s on 16 vCPUs (AMD EPYC).", "rev-vdW-DF2 search for a saddle and its ends in our DFT code, with the learned potential PET-MAD choosing the steps (160 atoms): 17,552 s on 16 vCPUs (AMD EPYC).", "rev-vdW-DF2 relaxation of a slab in our DFT code (144 atoms): 66 s on 16 vCPUs (AMD EPYC).", "rev-vdW-DF2 single point on a slab in our DFT code, with a search for lower electronic states, 3 runs (144 to 160 atoms): 41 to 1,118 s each on 16 vCPUs (AMD EPYC).", "r²SCAN+rVV10 single point on a slab in our DFT code, with a search for lower electronic states, 2 runs (144 to 160 atoms): 256 to 535 s each on 16 vCPUs (AMD EPYC).", "optB88-vdW single point on a slab in our DFT code, with a search for lower electronic states, 2 runs (144 to 160 atoms): 76 to 133 s each on 16 vCPUs (AMD EPYC).", "RPBE single point on a slab in our DFT code, with a search for lower electronic states, 2 runs (144 to 160 atoms): 65 to 132 s each on 16 vCPUs (AMD EPYC).", "searches for saddles and their ends with a learned potential, and not DFT (160 atoms): 33 s on one shared H100.", "rev-vdW-DF2 relaxation of a held top in our DFT code, with the learned potential PET-MAD choosing the steps (160 atoms): 137 s on 16 vCPUs (AMD EPYC).", "rev-vdW-DF2 force constants of an adsorbate by finite differences in our DFT code, 3 runs (160 atoms): 794 to 1,273 s each on 16 vCPUs (AMD EPYC)."]}